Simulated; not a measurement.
{"material": "amorphous Ta₀.₆Ca₀.₄O₁.₉ on GaN", "family": "amorphous insulators on GaN and silicon carbide", "design": {"channel": "GaN", "host": "Ta", "guest": "Ca", "share": 0.4, "nitrogen": 0}, "what": "one periodic stack of amorphous Ta₀.₆Ca₀.₄O₁.₉ and GaN(0001), with two interfaces", "formula": "Ca15Ga120Ta22H18N120O79", "method": "Quenched from the melt with the learned potential PET-MAD, and partly relaxed in r²SCAN with the channel's inner planes held. The barriers use this stack's line-up, HSE06 edges for the channel, and dielectric-dependent PBE0 edges for the vibrating glass. The channel is two mirrored halves, whose backs are capped with hydrogen and face each other across a gap.", "check_against_measurements": {"summary": "Barriers for holes were compared with 18 photoemission values from three groups, mostly of simple oxides on GaN. A change of insulator within one group's values was 0.63 eV off, against 1.03 eV for predicting no change, but among the metal oxides alone it was hardly better than predicting no change. Barriers for electrons failed the same check (1.6 eV off, no better than no change), and oxynitrides, the interface's own dipole and the other properties are unchecked.", "properties": {"barrier for holes": {"bar": "missed, with an error in a change of 0.63 eV, where 0.5 was allowed and predicting no change gives 1.03", "least_change_taken_as_resolved": "0.65 eV"}}, "failed": {"barrier for electrons": "an error in a change of 1.63 eV, against a bar of 0.50 and 1.60 for predicting no change"}}, "known_limit": "Against 12 measured cases on GaN and SiC, ten of this method's conduction edges were within about 0.8 eV, as often high as low. MgO's was about 3 eV too low, and that of an oxide of Al and Ti 1.5 eV too high. So a change in the barrier for electrons between insulators was no better than predicting none.", "caveats": ["By our own rule, a cell is partly crystallised if its cations' strongest Bragg peak is over half a perfect crystal's. Glassy ones have 0.15 to 0.4 of it, and some lie between.", "The hybrid's gaps of these glasses can miss those of real films by about 2 eV either way. Silica's is 9.9 eV against a measured 8.9 (Afanas'ev and Stesmans, 2000), and MgO's barriers on GaN are 2.3 eV for holes and 0.1 for electrons, against a measured 1.2 and 2.8 (Supardan and colleagues, 2019)."], "against_photoemission": "This very pair wasn't compared. In the check's Ta₂O₅ on GaN, the insulator's conduction edge over the channel's valence edge is 0.78 eV above one group's measured value, and the barrier for holes is 0.44 eV above one group's measured value. This design may miss by another amount.", "quench_ps": 13.8, "partly_crystallised": false, "strongest_bragg_peak_of_the_cations": 0.21, "barriers_ev": {"electrons": 2.121, "holes": 1.006}, "r2scan_gap_at_one_k_point_ev": 2.315, "largest_force_left_ev_angstrom": 0.057, "structure_from_learned_potential": {"lattice_angstrom": [[9.567, 5.524, 0.0], [-9.567, 5.524, 0.0], [0.0, 0.0, 49.157]], "sites_fractional": [["Ga", 0.0011, 0.5031, 0.5706], ["Ga", 0.1676, 0.8367, 0.5701], ["Ga", 0.0041, 0.9996, 0.571], ["Ga", 0.1691, 0.3342, 0.5695], ["Ga", 0.3307, 0.6684, 0.5676], ["Ga", 0.3358, 0.168, 0.5705], ["Ga", 0.5, 0.4996, 0.57], ["Ga", 0.6696, 0.8344, 0.5718], ["Ga", 0.5063, 0.0032, 0.5685], ["Ga", 0.672, 0.3382, 0.5735], ["Ga", 0.8355, 0.6676, 0.5703], ["Ga", 0.8373, 0.1708, 0.5715], ["N", 0.1652, 0.6696, 0.557], ["N", 0.3383, 0.0025, 0.5568], ["N", 0.1691, 0.1661, 0.5574], ["N", 0.3339, 0.5005, 0.5569], ["N", 0.5044, 0.8351, 0.5574], ["N", 0.5047, 0.3355, 0.5586], ["N", 0.6672, 0.6679, 0.5581], ["N", 0.835, 0.0014, 0.559], ["N", 0.6731, 0.1729, 0.5585], ["N", 0.8329, 0.5001, 0.5573], ["N", 0.0003, 0.8347, 0.5573], ["N", 0.0018, 0.3358, 0.5578], ["Ga", 0.1656, 0.6669, 0.5175], ["Ga", 0.3337, 0.0003, 0.5176], ["Ga", 0.167, 0.1661, 0.5179], ["Ga", 0.3334, 0.4994, 0.5174], ["Ga", 0.5014, 0.8339, 0.5176], ["Ga", 0.5013, 0.3335, 0.5184], ["Ga", 0.6669, 0.667, 0.5182], ["Ga", 0.8334, 0.0001, 0.5186], ["Ga", 0.6684, 0.1688, 0.5183], ["Ga", 0.8327, 0.4995, 0.5181], ["Ga", 0.9999, 0.8335, 0.5178], ["Ga", 0.9999, 0.3338, 0.5181], ["N", 0.0, 0.5, 0.5049], ["N", 0.1667, 0.8333, 0.5049], ["N", 0.0, 0.0, 0.5049], ["N", 0.1667, 0.3333, 0.5049], ["N", 0.3333, 0.6667, 0.5049], ["N", 0.3333, 0.1667, 0.5049], ["N", 0.5, 0.5, 0.5049], ["N", 0.6667, 0.8333, 0.5049], ["N", 0.5, 0.0, 0.5049], ["N", 0.6667, 0.3333, 0.5049], ["N", 0.8333, 0.6667, 0.5049], ["N", 0.8333, 0.1667, 0.5049], ["Ga", 0.0, 0.5, 0.4651], ["Ga", 0.1667, 0.8333, 0.4651], ["Ga", 0.0, 0.0, 0.4651], ["Ga", 0.1667, 0.3333, 0.4651], ["Ga", 0.3333, 0.6667, 0.4651], ["Ga", 0.3333, 0.1667, 0.4651], ["Ga", 0.5, 0.5, 0.4651], ["Ga", 0.6667, 0.8333, 0.4651], ["Ga", 0.5, 0.0, 0.4651], ["Ga", 0.6667, 0.3333, 0.4651], ["Ga", 0.8333, 0.6667, 0.4651], ["Ga", 0.8333, 0.1667, 0.4651], ["N", 0.1667, 0.6667, 0.4521], ["N", 0.3333, 1.0, 0.4521], ["N", 0.1667, 0.1667, 0.4521], ["N", 0.3333, 0.5, 0.4521], ["N", 0.5, 0.8333, 0.4521], ["N", 0.5, 0.3333, 0.4521], ["N", 0.6667, 0.6667, 0.4521], ["N", 0.8333, 1.0, 0.4521], ["N", 0.6667, 0.1667, 0.4521], ["N", 0.8333, 0.5, 0.4521], ["N", 0.0, 0.8333, 0.4521], ["N", 1.0, 0.3333, 0.4521], ["Ga", 0.1667, 0.6667, 0.4123], ["Ga", 0.3333, 1.0, 0.4123], ["Ga", 0.1667, 0.1667, 0.4123], ["Ga", 0.3333, 0.5, 0.4123], ["Ga", 0.5, 0.8333, 0.4123], ["Ga", 0.5, 0.3333, 0.4123], ["Ga", 0.6667, 0.6667, 0.4123], ["Ga", 0.8333, 1.0, 0.4123], ["Ga", 0.6667, 0.1667, 0.4123], ["Ga", 0.8333, 0.5, 0.4123], ["Ga", 0.0, 0.8333, 0.4123], ["Ga", 1.0, 0.3333, 0.4123], ["N", 0.0, 0.5, 0.3993], ["N", 0.1667, 0.8333, 0.3993], ["N", 0.0, 0.0, 0.3993], ["N", 0.1667, 0.3333, 0.3993], ["N", 0.3333, 0.6667, 0.3993], ["N", 0.3333, 0.1667, 0.3993], ["N", 0.5, 0.5, 0.3993], ["N", 0.6667, 0.8333, 0.3993], ["N", 0.5, 0.0, 0.3993], ["N", 0.6667, 0.3333, 0.3993], ["N", 0.8333, 0.6667, 0.3993], ["N", 0.8333, 0.1667, 0.3993], ["Ga", 0.0, 0.5, 0.3594], ["Ga", 0.1667, 0.8333, 0.3594], ["Ga", 0.0, 0.0, 0.3594], ["Ga", 0.1667, 0.3333, 0.3594], ["Ga", 0.3333, 0.6667, 0.3594], ["Ga", 0.3333, 0.1667, 0.3594], ["Ga", 0.5, 0.5, 0.3594], ["Ga", 0.6667, 0.8333, 0.3594], ["Ga", 0.5, 0.0, 0.3594], ["Ga", 0.6667, 0.3333, 0.3594], ["Ga", 0.8333, 0.6667, 0.3594], ["Ga", 0.8333, 0.1667, 0.3594], ["N", 0.1667, 0.6667, 0.3464], ["N", 0.3333, 1.0, 0.3464], ["N", 0.1667, 0.1667, 0.3464], ["N", 0.3333, 0.5, 0.3464], ["N", 0.5, 0.8333, 0.3464], ["N", 0.5, 0.3333, 0.3464], ["N", 0.6667, 0.6667, 0.3464], ["N", 0.8333, 1.0, 0.3464], ["N", 0.6667, 0.1667, 0.3464], ["N", 0.8333, 0.5, 0.3464], ["N", 0.0, 0.8333, 0.3464], ["N", 1.0, 0.3333, 0.3464], ["H", 0.3333, 1.0, 0.3257], ["H", 0.1667, 0.1667, 0.3257], ["H", 0.3333, 0.5, 0.3257], ["H", 0.5, 0.8333, 0.3257], ["H", 0.6667, 0.6667, 0.3257], ["H", 0.6667, 0.1667, 0.3257], ["H", 0.8333, 0.5, 0.3257], ["H", 0.0, 0.8333, 0.3257], ["H", 1.0, 0.3333, 0.3257], ["Ga", 0.9998, 0.4962, 0.002], ["Ga", 0.1664, 0.8325, 0.9994], ["Ga", 0.9992, 0.9957, 0.0012], ["Ga", 0.1631, 0.3308, 0.0002], ["Ga", 0.3315, 0.6648, 0.0027], ["Ga", 0.3335, 0.1711, 0.9995], ["Ga", 0.4988, 0.5038, 0.9982], ["Ga", 0.6627, 0.8294, 0.9992], ["Ga", 0.498, 0.0008, 0.9998], ["Ga", 0.6701, 0.3347, 0.9991], ["Ga", 0.8336, 0.6672, 0.0012], ["Ga", 0.8302, 0.1586, 0.0005], ["N", 0.1648, 0.6661, 0.0138], ["N", 0.3313, 0.0018, 0.0119], ["N", 0.165, 0.166, 0.0137], ["N", 0.33, 0.4958, 0.0133], ["N", 0.4979, 0.8341, 0.0135], ["N", 0.5033, 0.3374, 0.0116], ["N", 0.6657, 0.6659, 0.0129], ["N", 0.831, 0.9927, 0.0133], ["N", 0.6662, 0.1671, 0.0128], ["N", 0.8344, 0.4998, 0.0134], ["N", 0.0016, 0.8309, 0.0134], ["N", 0.9957, 0.3275, 0.0133], ["Ga", 0.1664, 0.6671, 0.0533], ["Ga", 0.3331, 0.0004, 0.0523], ["Ga", 0.1667, 0.1667, 0.0529], ["Ga", 0.3332, 0.4987, 0.0529], ["Ga", 0.5005, 0.8341, 0.053], ["Ga", 0.5009, 0.3344, 0.052], ["Ga", 0.6662, 0.6666, 0.0526], ["Ga", 0.8329, 0.9986, 0.0528], ["Ga", 0.6667, 0.1672, 0.0525], ["Ga", 0.8331, 0.4997, 0.053], ["Ga", 0.0006, 0.833, 0.053], ["Ga", 0.9996, 0.3322, 0.053], ["N", 0.0, 0.5, 0.0659], ["N", 0.1667, 0.8333, 0.0659], ["N", 0.0, 0.0, 0.0659], ["N", 0.1667, 0.3333, 0.0659], ["N", 0.3333, 0.6667, 0.0659], ["N", 0.3333, 0.1667, 0.0659], ["N", 0.5, 0.5, 0.0659], ["N", 0.6667, 0.8333, 0.0659], ["N", 0.5, 0.0, 0.0659], ["N", 0.6667, 0.3333, 0.0659], ["N", 0.8333, 0.6667, 0.0659], ["N", 0.8333, 0.1667, 0.0659], ["Ga", 0.0, 0.5, 0.1057], ["Ga", 0.1667, 0.8333, 0.1057], ["Ga", 0.0, 0.0, 0.1057], ["Ga", 0.1667, 0.3333, 0.1057], ["Ga", 0.3333, 0.6667, 0.1057], ["Ga", 0.3333, 0.1667, 0.1057], ["Ga", 0.5, 0.5, 0.1057], ["Ga", 0.6667, 0.8333, 0.1057], ["Ga", 0.5, 0.0, 0.1057], ["Ga", 0.6667, 0.3333, 0.1057], ["Ga", 0.8333, 0.6667, 0.1057], ["Ga", 0.8333, 0.1667, 0.1057], ["N", 0.1667, 0.6667, 0.1187], ["N", 0.3333, 1.0, 0.1187], ["N", 0.1667, 0.1667, 0.1187], ["N", 0.3333, 0.5, 0.1187], ["N", 0.5, 0.8333, 0.1187], ["N", 0.5, 0.3333, 0.1187], ["N", 0.6667, 0.6667, 0.1187], ["N", 0.8333, 1.0, 0.1187], ["N", 0.6667, 0.1667, 0.1187], ["N", 0.8333, 0.5, 0.1187], ["N", 0.0, 0.8333, 0.1187], ["N", 1.0, 0.3333, 0.1187], ["Ga", 0.1667, 0.6667, 0.1585], ["Ga", 0.3333, 1.0, 0.1585], ["Ga", 0.1667, 0.1667, 0.1585], ["Ga", 0.3333, 0.5, 0.1585], ["Ga", 0.5, 0.8333, 0.1585], ["Ga", 0.5, 0.3333, 0.1585], ["Ga", 0.6667, 0.6667, 0.1585], ["Ga", 0.8333, 1.0, 0.1585], ["Ga", 0.6667, 0.1667, 0.1585], ["Ga", 0.8333, 0.5, 0.1585], ["Ga", 0.0, 0.8333, 0.1585], ["Ga", 1.0, 0.3333, 0.1585], ["N", 0.0, 0.5, 0.1715], ["N", 0.1667, 0.8333, 0.1715], ["N", 0.0, 0.0, 0.1715], ["N", 0.1667, 0.3333, 0.1715], ["N", 0.3333, 0.6667, 0.1715], ["N", 0.3333, 0.1667, 0.1715], ["N", 0.5, 0.5, 0.1715], ["N", 0.6667, 0.8333, 0.1715], ["N", 0.5, 0.0, 0.1715], ["N", 0.6667, 0.3333, 0.1715], ["N", 0.8333, 0.6667, 0.1715], ["N", 0.8333, 0.1667, 0.1715], ["Ga", 0.0, 0.5, 0.2113], ["Ga", 0.1667, 0.8333, 0.2113], ["Ga", 0.0, 0.0, 0.2113], ["Ga", 0.1667, 0.3333, 0.2113], ["Ga", 0.3333, 0.6667, 0.2113], ["Ga", 0.3333, 0.1667, 0.2113], ["Ga", 0.5, 0.5, 0.2113], ["Ga", 0.6667, 0.8333, 0.2113], ["Ga", 0.5, 0.0, 0.2113], ["Ga", 0.6667, 0.3333, 0.2113], ["Ga", 0.8333, 0.6667, 0.2113], ["Ga", 0.8333, 0.1667, 0.2113], ["N", 0.1667, 0.6667, 0.2244], ["N", 0.3333, 1.0, 0.2244], ["N", 0.1667, 0.1667, 0.2244], ["N", 0.3333, 0.5, 0.2244], ["N", 0.5, 0.8333, 0.2244], ["N", 0.5, 0.3333, 0.2244], ["N", 0.6667, 0.6667, 0.2244], ["N", 0.8333, 1.0, 0.2244], ["N", 0.6667, 0.1667, 0.2244], ["N", 0.8333, 0.5, 0.2244], ["N", 0.0, 0.8333, 0.2244], ["N", 1.0, 0.3333, 0.2244], ["H", 0.3333, 1.0, 0.2451], ["H", 0.1667, 0.1667, 0.2451], ["H", 0.3333, 0.5, 0.2451], ["H", 0.5, 0.8333, 0.2451], ["H", 0.6667, 0.6667, 0.2451], ["H", 0.6667, 0.1667, 0.2451], ["H", 0.8333, 0.5, 0.2451], ["H", 0.0, 0.8333, 0.2451], ["H", 1.0, 0.3333, 0.2451], ["O", 0.9837, 0.513, 0.6071], ["O", 0.1004, 0.1871, 0.7591], ["O", 0.1019, 0.2845, 0.7094], ["O", 0.0917, 0.2531, 0.66], ["O", 0.5463, 0.8439, 0.9186], ["O", 0.0166, 0.1448, 0.9165], ["Ta", 0.8567, 0.5298, 0.6306], ["Ta", 0.8156, 0.527, 0.9403], ["O", 0.3171, 0.8442, 0.6472], ["Ta", 0.4737, 0.6598, 0.6222], ["O", 0.4417, 0.12, 0.6542], ["O", 0.8419, 0.6686, 0.9636], ["Ca", 0.941, 0.2875, 0.9314], ["O", 0.6289, 0.3226, 0.6856], ["O", 0.3122, 0.6478, 0.965], ["O", 0.0873, 0.6852, 0.8113], ["O", 0.9796, 0.437, 0.7227], ["Ca", 0.3393, 0.5795, 0.8735], ["O", 0.451, 0.4207, 0.6818], ["Ta", 0.6406, 0.5317, 0.6932], ["O", 0.518, 0.0196, 0.6068], ["O", 0.3713, 0.389, 0.7768], ["O", 0.2548, 0.5309, 0.7396], ["Ca", 0.024, 0.2622, 0.8233], ["O", 0.13, 0.3705, 0.8801], ["Ta", 0.8972, 0.0229, 0.7599], ["O", 0.3703, 0.1759, 0.7449], ["Ta", 0.0761, 0.3676, 0.7416], ["O", 0.8509, 0.1717, 0.6106], ["O", 0.6929, 0.5085, 0.9151], ["Ca", 0.87, 0.6771, 0.743], ["O", 0.5125, 0.0185, 0.9624], ["O", 0.9165, 0.0081, 0.7169], ["O", 0.6372, 0.5227, 0.7317], ["O", 0.8904, 0.3741, 0.8248], ["O", 0.9267, 0.8756, 0.7672], ["O", 0.8742, 0.0555, 0.7976], ["O", 0.4397, 0.6431, 0.6577], ["O", 0.2785, 0.6571, 0.9164], ["Ta", 0.1462, 0.1543, 0.9454], ["Ta", 0.9593, 0.498, 0.7979], ["Ca", 0.4228, 0.123, 0.7026], ["O", 0.1868, 0.8808, 0.606], ["O", 0.0151, 0.4924, 0.9639], ["O", 0.2588, 0.1909, 0.9125], ["Ta", 0.2727, 0.1932, 0.7741], ["O", 0.1785, 0.8083, 0.9616], ["Ca", 0.59, 0.352, 0.7647], ["O", 0.2168, 0.8841, 0.6976], ["O", 0.3674, 0.8118, 0.7818], ["O", 0.504, 0.9881, 0.7223], ["O", 0.3561, 0.1671, 0.6076], ["O", 0.1175, 0.7396, 0.7529], ["Ca", 0.3086, 0.7629, 0.7264], ["Ta", 0.3645, 0.3387, 0.8263], ["O", 0.9899, 0.5873, 0.9201], ["O", 0.8367, 0.6622, 0.6073], ["Ta", 0.6653, 0.1023, 0.7433], ["Ta", 0.6323, 0.6748, 0.8308], ["O", 0.4915, 0.5374, 0.9617], ["Ca", 0.6907, 0.1823, 0.6411], ["O", 0.6055, 0.1152, 0.7767], ["O", 0.8801, 0.1988, 0.748], ["O", 0.0004, 0.0083, 0.6091], ["O", 0.5813, 0.7175, 0.7975], ["O", 0.8824, 0.0185, 0.6569], ["O", 0.0705, 0.431, 0.7815], ["Ca", 0.3555, 0.5783, 0.7835], ["O", 0.1347, 0.3029, 0.9621], ["Ta", 0.204, 0.8193, 0.7846], ["O", 0.4782, 0.5017, 0.6082], ["Ta", 0.9437, 0.1322, 0.6894], ["O", 0.4235, 0.2336, 0.8027], ["O", 0.1787, 0.1946, 0.8112], ["O", 0.0306, 0.992, 0.9642], ["O", 0.7091, 0.7171, 0.6871], ["O", 0.3299, 0.6675, 0.605], ["O", 0.6502, 0.8105, 0.6106], ["Ca", 0.4952, 0.346, 0.6396], ["O", 0.8663, 0.3991, 0.6586], ["O", 0.6971, 0.9438, 0.7542], ["O", 0.6266, 0.8229, 0.9625], ["O", 0.314, 0.2744, 0.8622], ["O", 0.8506, 0.5643, 0.7017], ["Ta", 0.6471, 0.0084, 0.9414], ["O", 0.7067, 0.5367, 0.6518], ["Ta", 0.1539, 0.6527, 0.9429], ["Ta", 0.1674, 0.7541, 0.6706], ["O", 0.8149, 0.1208, 0.9638], ["O", 0.3007, 0.4716, 0.8266], ["O", 0.6905, 0.3529, 0.6118], ["O", 0.4414, 0.5475, 0.9108], ["O", 0.8242, 0.5028, 0.777], ["Ta", 0.3587, 0.0048, 0.6234], ["O", 0.5457, 0.7341, 0.8546], ["O", 0.805, 0.1817, 0.6907], ["O", 0.3245, 0.2037, 0.963], ["O", 0.703, 0.3651, 0.9616], ["O", 0.9933, 0.6966, 0.6525], ["Ta", 0.0044, 0.1624, 0.6261], ["O", 0.5599, 0.4785, 0.833], ["O", 0.2027, 0.9851, 0.7893], ["O", 0.7221, 0.1486, 0.9167], ["O", 0.1992, 0.6261, 0.6876], ["O", 0.149, 0.3054, 0.6064], ["Ca", 0.4726, 0.372, 0.9287], ["Ta", 0.4605, 0.6697, 0.9381], ["Ca", 0.6184, 0.9367, 0.798], ["O", 0.7006, 0.2823, 0.7312], ["Ca", 0.2735, 0.4628, 0.6836], ["O", 0.0196, 0.0978, 0.8563], ["Ta", 0.8134, 0.3815, 0.6975], ["Ca", 0.0003, 0.9588, 0.8178], ["O", 0.8214, 0.7716, 0.8338], ["Ta", 0.1373, 0.2101, 0.883], ["Ca", 0.8199, 0.7889, 0.6459]]}, "structure_after_r2scan": {"lattice_angstrom": [[9.567, 5.524, 0.0], [-9.567, 5.524, 0.0], [0.0, 0.0, 49.157]], "sites_fractional": [["Ga", 0.9989, 0.5034, 0.5711], ["Ga", 0.166, 0.8367, 0.5702], ["Ga", 0.0023, 0.9998, 0.5712], ["Ga", 0.1668, 0.3338, 0.5699], ["Ga", 0.3285, 0.668, 0.5675], ["Ga", 0.3344, 0.1677, 0.5703], ["Ga", 0.4979, 0.4996, 0.5701], ["Ga", 0.6675, 0.8338, 0.572], ["Ga", 0.5044, 0.0029, 0.5688], ["Ga", 0.6703, 0.3384, 0.5735], ["Ga", 0.8335, 0.6677, 0.5704], ["Ga", 0.8356, 0.1707, 0.5717], ["N", 0.1631, 0.6693, 0.557], ["N", 0.3371, 0.0023, 0.5568], ["N", 0.1674, 0.1662, 0.5575], ["N", 0.3317, 0.4999, 0.5569], ["N", 0.5028, 0.8351, 0.5574], ["N", 0.5032, 0.3357, 0.5585], ["N", 0.6653, 0.6678, 0.558], ["N", 0.8331, 0.0013, 0.559], ["N", 0.6712, 0.1726, 0.5586], ["N", 0.8313, 0.5004, 0.5574], ["N", 0.9988, 0.835, 0.5574], ["N", 0.0001, 0.3362, 0.558], ["Ga", 0.1652, 0.6669, 0.5176], ["Ga", 0.3336, 0.0003, 0.5176], ["Ga", 0.1668, 0.1662, 0.518], ["Ga", 0.333, 0.4992, 0.5175], ["Ga", 0.5013, 0.834, 0.5177], ["Ga", 0.5013, 0.3337, 0.5185], ["Ga", 0.6667, 0.6671, 0.5182], ["Ga", 0.8332, 0.0001, 0.5187], ["Ga", 0.6681, 0.1688, 0.5184], ["Ga", 0.8326, 0.4996, 0.5182], ["Ga", 0.9997, 0.8336, 0.518], ["Ga", 0.9998, 0.334, 0.5183], ["N", 0.0, 0.5, 0.5049], ["N", 0.1667, 0.8333, 0.5049], ["N", 0.0, 0.0, 0.5049], ["N", 0.1667, 0.3333, 0.5049], ["N", 0.3333, 0.6667, 0.5049], ["N", 0.3333, 0.1667, 0.5049], ["N", 0.5, 0.5, 0.5049], ["N", 0.6667, 0.8333, 0.5049], ["N", 0.5, 0.0, 0.5049], ["N", 0.6667, 0.3333, 0.5049], ["N", 0.8333, 0.6667, 0.5049], ["N", 0.8333, 0.1667, 0.5049], ["Ga", 0.0, 0.5, 0.4651], ["Ga", 0.1667, 0.8333, 0.4651], ["Ga", 0.0, 0.0, 0.4651], ["Ga", 0.1667, 0.3333, 0.4651], ["Ga", 0.3333, 0.6667, 0.4651], ["Ga", 0.3333, 0.1667, 0.4651], ["Ga", 0.5, 0.5, 0.4651], ["Ga", 0.6667, 0.8333, 0.4651], ["Ga", 0.5, 0.0, 0.4651], ["Ga", 0.6667, 0.3333, 0.4651], ["Ga", 0.8333, 0.6667, 0.4651], ["Ga", 0.8333, 0.1667, 0.4651], ["N", 0.1667, 0.6667, 0.4521], ["N", 0.3333, 1.0, 0.4521], ["N", 0.1667, 0.1667, 0.4521], ["N", 0.3333, 0.5, 0.4521], ["N", 0.5, 0.8333, 0.4521], ["N", 0.5, 0.3333, 0.4521], ["N", 0.6667, 0.6667, 0.4521], ["N", 0.8333, 1.0, 0.4521], ["N", 0.6667, 0.1667, 0.4521], ["N", 0.8333, 0.5, 0.4521], ["N", 0.0, 0.8333, 0.4521], ["N", 1.0, 0.3333, 0.4521], ["Ga", 0.1667, 0.6667, 0.4123], ["Ga", 0.3333, 1.0, 0.4123], ["Ga", 0.1667, 0.1667, 0.4123], ["Ga", 0.3333, 0.5, 0.4123], ["Ga", 0.5, 0.8333, 0.4123], ["Ga", 0.5, 0.3333, 0.4123], ["Ga", 0.6667, 0.6667, 0.4123], ["Ga", 0.8333, 1.0, 0.4123], ["Ga", 0.6667, 0.1667, 0.4123], ["Ga", 0.8333, 0.5, 0.4123], ["Ga", 0.0, 0.8333, 0.4123], ["Ga", 1.0, 0.3333, 0.4123], ["N", 0.0, 0.5, 0.3993], ["N", 0.1667, 0.8333, 0.3993], ["N", 0.0, 0.0, 0.3993], ["N", 0.1667, 0.3333, 0.3993], ["N", 0.3333, 0.6667, 0.3993], ["N", 0.3333, 0.1667, 0.3993], ["N", 0.5, 0.5, 0.3993], ["N", 0.6667, 0.8333, 0.3993], ["N", 0.5, 0.0, 0.3993], ["N", 0.6667, 0.3333, 0.3993], ["N", 0.8333, 0.6667, 0.3993], ["N", 0.8333, 0.1667, 0.3993], ["Ga", 0.0, 0.5, 0.3594], ["Ga", 0.1667, 0.8333, 0.3594], ["Ga", 0.0, 0.0, 0.3594], ["Ga", 0.1667, 0.3333, 0.3594], ["Ga", 0.3333, 0.6667, 0.3594], ["Ga", 0.3333, 0.1667, 0.3594], ["Ga", 0.5, 0.5, 0.3594], ["Ga", 0.6667, 0.8333, 0.3594], ["Ga", 0.5, 0.0, 0.3594], ["Ga", 0.6667, 0.3333, 0.3594], ["Ga", 0.8333, 0.6667, 0.3594], ["Ga", 0.8333, 0.1667, 0.3594], ["N", 0.1667, 0.6667, 0.3464], ["N", 0.3333, 1.0, 0.3464], ["N", 0.1667, 0.1667, 0.3464], ["N", 0.3333, 0.5, 0.3464], ["N", 0.5, 0.8333, 0.3464], ["N", 0.5, 0.3333, 0.3464], ["N", 0.6667, 0.6667, 0.3464], ["N", 0.8333, 1.0, 0.3464], ["N", 0.6667, 0.1667, 0.3464], ["N", 0.8333, 0.5, 0.3464], ["N", 0.0, 0.8333, 0.3464], ["N", 1.0, 0.3333, 0.3464], ["H", 0.3333, 1.0, 0.3257], ["H", 0.1667, 0.1667, 0.3257], ["H", 0.3333, 0.5, 0.3257], ["H", 0.5, 0.8333, 0.3257], ["H", 0.6667, 0.6667, 0.3257], ["H", 0.6667, 0.1667, 0.3257], ["H", 0.8333, 0.5, 0.3257], ["H", 0.0, 0.8333, 0.3257], ["H", 1.0, 0.3333, 0.3257], ["Ga", 0.0007, 0.4961, 0.0017], ["Ga", 0.1669, 0.8323, 0.9994], ["Ga", 0.9999, 0.9946, 0.0016], ["Ga", 0.1634, 0.3299, 0.0001], ["Ga", 0.3321, 0.6645, 0.0027], ["Ga", 0.3346, 0.1706, 0.9995], ["Ga", 0.4997, 0.504, 0.9984], ["Ga", 0.6638, 0.8295, 0.9993], ["Ga", 0.4993, 0.0005, 0.9995], ["Ga", 0.6712, 0.3347, 0.999], ["Ga", 0.834, 0.667, 0.0012], ["Ga", 0.8308, 0.1585, 0.0002], ["N", 0.1655, 0.6659, 0.0138], ["N", 0.3326, 0.0014, 0.0118], ["N", 0.1662, 0.1658, 0.0137], ["N", 0.3303, 0.4954, 0.0133], ["N", 0.4986, 0.8339, 0.0134], ["N", 0.5042, 0.3373, 0.0116], ["N", 0.6666, 0.6659, 0.0131], ["N", 0.832, 0.9931, 0.0133], ["N", 0.667, 0.1669, 0.0127], ["N", 0.8355, 0.4997, 0.0133], ["N", 0.0022, 0.8299, 0.0137], ["N", 0.9967, 0.3275, 0.0131], ["Ga", 0.1663, 0.667, 0.0532], ["Ga", 0.3333, 0.0003, 0.0522], ["Ga", 0.1669, 0.1669, 0.0529], ["Ga", 0.333, 0.4986, 0.0528], ["Ga", 0.5005, 0.8342, 0.0529], ["Ga", 0.501, 0.3344, 0.0519], ["Ga", 0.6663, 0.6667, 0.0526], ["Ga", 0.8329, 0.9987, 0.0528], ["Ga", 0.6667, 0.1671, 0.0524], ["Ga", 0.8332, 0.4998, 0.0529], ["Ga", 0.0006, 0.8327, 0.0531], ["Ga", 0.9996, 0.3321, 0.0529], ["N", 0.0, 0.5, 0.0659], ["N", 0.1667, 0.8333, 0.0659], ["N", 0.0, 0.0, 0.0659], ["N", 0.1667, 0.3333, 0.0659], ["N", 0.3333, 0.6667, 0.0659], ["N", 0.3333, 0.1667, 0.0659], ["N", 0.5, 0.5, 0.0659], ["N", 0.6667, 0.8333, 0.0659], ["N", 0.5, 0.0, 0.0659], ["N", 0.6667, 0.3333, 0.0659], ["N", 0.8333, 0.6667, 0.0659], ["N", 0.8333, 0.1667, 0.0659], ["Ga", 0.0, 0.5, 0.1057], ["Ga", 0.1667, 0.8333, 0.1057], ["Ga", 0.0, 0.0, 0.1057], ["Ga", 0.1667, 0.3333, 0.1057], ["Ga", 0.3333, 0.6667, 0.1057], ["Ga", 0.3333, 0.1667, 0.1057], ["Ga", 0.5, 0.5, 0.1057], ["Ga", 0.6667, 0.8333, 0.1057], ["Ga", 0.5, 0.0, 0.1057], ["Ga", 0.6667, 0.3333, 0.1057], ["Ga", 0.8333, 0.6667, 0.1057], ["Ga", 0.8333, 0.1667, 0.1057], ["N", 0.1667, 0.6667, 0.1187], ["N", 0.3333, 1.0, 0.1187], ["N", 0.1667, 0.1667, 0.1187], ["N", 0.3333, 0.5, 0.1187], ["N", 0.5, 0.8333, 0.1187], ["N", 0.5, 0.3333, 0.1187], ["N", 0.6667, 0.6667, 0.1187], ["N", 0.8333, 1.0, 0.1187], ["N", 0.6667, 0.1667, 0.1187], ["N", 0.8333, 0.5, 0.1187], ["N", 0.0, 0.8333, 0.1187], ["N", 1.0, 0.3333, 0.1187], ["Ga", 0.1667, 0.6667, 0.1585], ["Ga", 0.3333, 1.0, 0.1585], ["Ga", 0.1667, 0.1667, 0.1585], ["Ga", 0.3333, 0.5, 0.1585], ["Ga", 0.5, 0.8333, 0.1585], ["Ga", 0.5, 0.3333, 0.1585], ["Ga", 0.6667, 0.6667, 0.1585], ["Ga", 0.8333, 1.0, 0.1585], ["Ga", 0.6667, 0.1667, 0.1585], ["Ga", 0.8333, 0.5, 0.1585], ["Ga", 0.0, 0.8333, 0.1585], ["Ga", 1.0, 0.3333, 0.1585], ["N", 0.0, 0.5, 0.1715], ["N", 0.1667, 0.8333, 0.1715], ["N", 0.0, 0.0, 0.1715], ["N", 0.1667, 0.3333, 0.1715], ["N", 0.3333, 0.6667, 0.1715], ["N", 0.3333, 0.1667, 0.1715], ["N", 0.5, 0.5, 0.1715], ["N", 0.6667, 0.8333, 0.1715], ["N", 0.5, 0.0, 0.1715], ["N", 0.6667, 0.3333, 0.1715], ["N", 0.8333, 0.6667, 0.1715], ["N", 0.8333, 0.1667, 0.1715], ["Ga", 0.0, 0.5, 0.2113], ["Ga", 0.1667, 0.8333, 0.2113], ["Ga", 0.0, 0.0, 0.2113], ["Ga", 0.1667, 0.3333, 0.2113], ["Ga", 0.3333, 0.6667, 0.2113], ["Ga", 0.3333, 0.1667, 0.2113], ["Ga", 0.5, 0.5, 0.2113], ["Ga", 0.6667, 0.8333, 0.2113], ["Ga", 0.5, 0.0, 0.2113], ["Ga", 0.6667, 0.3333, 0.2113], ["Ga", 0.8333, 0.6667, 0.2113], ["Ga", 0.8333, 0.1667, 0.2113], ["N", 0.1667, 0.6667, 0.2244], ["N", 0.3333, 1.0, 0.2244], ["N", 0.1667, 0.1667, 0.2244], ["N", 0.3333, 0.5, 0.2244], ["N", 0.5, 0.8333, 0.2244], ["N", 0.5, 0.3333, 0.2244], ["N", 0.6667, 0.6667, 0.2244], ["N", 0.8333, 1.0, 0.2244], ["N", 0.6667, 0.1667, 0.2244], ["N", 0.8333, 0.5, 0.2244], ["N", 0.0, 0.8333, 0.2244], ["N", 1.0, 0.3333, 0.2244], ["H", 0.3333, 1.0, 0.2451], ["H", 0.1667, 0.1667, 0.2451], ["H", 0.3333, 0.5, 0.2451], ["H", 0.5, 0.8333, 0.2451], ["H", 0.6667, 0.6667, 0.2451], ["H", 0.6667, 0.1667, 0.2451], ["H", 0.8333, 0.5, 0.2451], ["H", 0.0, 0.8333, 0.2451], ["H", 1.0, 0.3333, 0.2451], ["O", 0.9781, 0.5146, 0.6074], ["O", 0.0818, 0.1874, 0.7596], ["O", 0.0891, 0.2864, 0.7097], ["O", 0.0854, 0.2487, 0.6605], ["O", 0.5497, 0.8406, 0.9184], ["O", 0.0055, 0.1253, 0.9179], ["Ta", 0.8502, 0.531, 0.6308], ["Ta", 0.8152, 0.527, 0.9404], ["O", 0.3096, 0.8427, 0.6478], ["Ta", 0.4671, 0.6582, 0.6221], ["O", 0.4315, 0.1177, 0.6544], ["O", 0.8408, 0.6677, 0.9637], ["Ca", 0.9439, 0.2855, 0.9296], ["O", 0.6194, 0.3227, 0.685], ["O", 0.3116, 0.6474, 0.965], ["O", 0.0741, 0.6877, 0.8112], ["O", 0.9659, 0.437, 0.7232], ["Ca", 0.3189, 0.5661, 0.8757], ["O", 0.439, 0.4147, 0.6817], ["Ta", 0.6284, 0.5285, 0.6933], ["O", 0.5134, 0.018, 0.6071], ["O", 0.3433, 0.3876, 0.7796], ["O", 0.2388, 0.5311, 0.741], ["Ca", 0.0055, 0.262, 0.8234], ["O", 0.1072, 0.3615, 0.8868], ["Ta", 0.8793, 0.0221, 0.7602], ["O", 0.3537, 0.1834, 0.7446], ["Ta", 0.0619, 0.3672, 0.7423], ["O", 0.8459, 0.1711, 0.6107], ["O", 0.6912, 0.5074, 0.9154], ["Ca", 0.8534, 0.6752, 0.7435], ["O", 0.5142, 0.0162, 0.962], ["O", 0.904, 0.0075, 0.7174], ["O", 0.6218, 0.5186, 0.7317], ["O", 0.8784, 0.3799, 0.8268], ["O", 0.9055, 0.8735, 0.7678], ["O", 0.8556, 0.0566, 0.7979], ["O", 0.429, 0.6393, 0.6574], ["O", 0.2778, 0.6586, 0.9164], ["Ta", 0.1444, 0.1476, 0.9459], ["Ta", 0.9417, 0.4991, 0.799], ["Ca", 0.409, 0.1273, 0.7022], ["O", 0.1821, 0.8785, 0.6061], ["O", 0.0155, 0.4914, 0.9636], ["O", 0.2524, 0.1881, 0.9123], ["Ta", 0.2547, 0.1906, 0.7743], ["O", 0.1774, 0.8083, 0.9617], ["Ca", 0.576, 0.3485, 0.7656], ["O", 0.2065, 0.8856, 0.6975], ["O", 0.3501, 0.8157, 0.7808], ["O", 0.4892, 0.9915, 0.7223], ["O", 0.3528, 0.1653, 0.6074], ["O", 0.0985, 0.7372, 0.7528], ["Ca", 0.2979, 0.7644, 0.7271], ["Ta", 0.3402, 0.3384, 0.8255], ["O", 0.9901, 0.5912, 0.92], ["O", 0.8302, 0.6631, 0.6073], ["Ta", 0.6497, 0.1038, 0.7433], ["Ta", 0.6118, 0.673, 0.8318], ["O", 0.4915, 0.5359, 0.9619], ["Ca", 0.6863, 0.1828, 0.6418], ["O", 0.5904, 0.1219, 0.7765], ["O", 0.8628, 0.1966, 0.7473], ["O", 0.9953, 0.0074, 0.6092], ["O", 0.5571, 0.725, 0.7999], ["O", 0.8734, 0.0184, 0.6571], ["O", 0.0466, 0.427, 0.7819], ["Ca", 0.3338, 0.581, 0.785], ["O", 0.1354, 0.2984, 0.9621], ["Ta", 0.1858, 0.8204, 0.7841], ["O", 0.4719, 0.5003, 0.6081], ["Ta", 0.9336, 0.132, 0.6898], ["O", 0.4024, 0.2303, 0.8023], ["O", 0.1568, 0.1875, 0.8121], ["O", 0.0308, 0.9853, 0.9649], ["O", 0.6939, 0.713, 0.6868], ["O", 0.3242, 0.6667, 0.6048], ["O", 0.6445, 0.8086, 0.6106], ["Ca", 0.4882, 0.3443, 0.6395], ["O", 0.8594, 0.4023, 0.6588], ["O", 0.6786, 0.9444, 0.7547], ["O", 0.6285, 0.8225, 0.9627], ["O", 0.2956, 0.284, 0.8624], ["O", 0.8375, 0.5641, 0.702], ["Ta", 0.6495, 0.0059, 0.9412], ["O", 0.6982, 0.5357, 0.6516], ["Ta", 0.1529, 0.6534, 0.9428], ["Ta", 0.1589, 0.7542, 0.671], ["O", 0.8164, 0.1206, 0.9636], ["O", 0.2685, 0.4652, 0.8273], ["O", 0.6859, 0.353, 0.6118], ["O", 0.4343, 0.5419, 0.9116], ["O", 0.8058, 0.5029, 0.7783], ["Ta", 0.3535, 0.0028, 0.6236], ["O", 0.5247, 0.7187, 0.8577], ["O", 0.7957, 0.183, 0.6901], ["O", 0.3249, 0.1981, 0.9627], ["O", 0.7039, 0.3643, 0.9615], ["O", 0.9854, 0.6977, 0.6527], ["Ta", 0.9982, 0.1603, 0.6265], ["O", 0.538, 0.4767, 0.8302], ["O", 0.1819, 0.9855, 0.7881], ["O", 0.723, 0.1439, 0.916], ["O", 0.1914, 0.6273, 0.6883], ["O", 0.1427, 0.304, 0.6067], ["Ca", 0.4696, 0.3698, 0.9287], ["Ta", 0.4597, 0.6683, 0.9384], ["Ca", 0.6015, 0.9446, 0.7984], ["O", 0.6871, 0.2838, 0.7309], ["Ca", 0.2632, 0.4607, 0.6834], ["O", 0.0028, 0.0994, 0.8572], ["Ta", 0.8038, 0.3826, 0.6977], ["Ca", 0.9782, 0.9565, 0.8187], ["O", 0.8012, 0.7687, 0.8347], ["Ta", 0.1222, 0.2042, 0.8845], ["Ca", 0.8107, 0.7882, 0.6462]]}, "definitions": "The barrier for holes is the channel's valence edge less the insulator's, and that for electrons is the insulator's conduction edge less the channel's. By our own rule, the glass's valence edge passes over one filled level for every 20 anions, which in oxides usually puts it 0.2 to 0.7 eV under the highest, and with nitrogen can put it further. Its conduction edge passes over up to as many empty levels that are spread over fewer than ten atoms.", "run_times": ["r²SCAN and HSE06 on the channel's crystal (4 atoms): 11 s on 16 vCPUs (Intel Xeon).", "melt, quench and vibrations of the glass with PET-MAD, 6 runs (107 atoms): 1,321 to 2,047 s each on 4 vCPUs (AMD EPYC).", "r²SCAN relaxation of the glass in the DFT code, 6 runs (107 atoms): 217 to 996 s each on 16 vCPUs (AMD EPYC, Intel Xeon).", "levels of the glass in the DFT code, once with HSE06 and twice with dielectric-dependent PBE0, 6 runs (107 atoms): 280 to 1,540 s each on 16 vCPUs (AMD EPYC, Intel Xeon).", "melt and quench of the insulator on the channel with PET-MAD, 10 runs (284 atoms): 825 to 2,512 s each on 16 vCPUs (AMD EPYC, Intel Xeon).", "r²SCAN relaxation of the stack in the DFT code, 10 runs (374 atoms): 382 to 1,075 s each on 16 vCPUs (AMD EPYC, Intel Xeon)."]}